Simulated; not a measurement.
{"formula": "AgPd(IO3)3", "space_group": "P-1", "property": "relaxed structure and ground state", "method": {"name": "r²SCAN+D4", "program": "dft", "in_general": "The crystal is relaxed with density functional theory in a plane-wave PAW code, using r²SCAN+D4, with spin. That is r²SCAN, a meta-GGA functional, with the D4 correction for dispersion forces. DFT starts from a learned potential's guess (PET-MAD or PET-OMat) where that lies near the starting structure, and from the starting structure too where the guess goes far. A few collinear magnetic orders are tried wherever a moment survives, and the relaxation keeps the starting symmetry unless such an order lowers it. All this is at 0 K, for perfectly ordered crystals, without zero-point energy, spin–orbit coupling or a Hubbard U. D4 adds an attraction between pairs of atoms, whose strength goes by their elements, their numbers of neighbours and their estimated charges, and a term for triples. For many elements the pairs' strength can change abruptly with the number of neighbours, which put steps of up to 40 meV per atom in the energies of their measured crystals as we scaled the cells. Such steps turned up with Be, Na, Mg, K, Ca, Cr, Mn, Fe, Co, Ni, Rb, Sr, Tc, Ru, Pd, In, Sn, Cs, Ba, Eu, Re, Os, Tl and Pb, though seldom with some of them. Smaller ones, of up to about 7 meV per atom, also turned up with some of the other elements, most often Mo and W."}, "notes": ["The dispersion term of r²SCAN+D4 can change abruptly with an atom's number of neighbours. As we scaled measured crystals' cells, this put steps of up to 23 meV per atom in the energies of some with Pd. We didn't check this crystal or its elements' references for such a step. One could make its cell and energy wrong."], "structure": {"cell": {"a": 7.224, "b": 7.992, "c": 8.551, "alpha": 63.14, "beta": 76.23, "gamma": 82.35}, "sites": [["Ag", "2i", 0.3042, 0.1678, 0.1632], ["Pd", "1a", 0, 0, 0], ["Pd", "1b", 0, 0, 0.5], ["I", "2i", 0.2501, 0.6399, 0.7699], ["I", "2i", 0.2828, 0.2076, 0.5984], ["I", "2i", 0.3061, 0.7086, 0.2147], ["O", "2i", 0.0827, 0.226, 0.773], ["O", "2i", 0.0976, 0.8621, 0.7292], ["O", "2i", 0.1292, 0.2335, 0.4422], ["O", "2i", 0.2103, 0.5571, 0.0079], ["O", "2i", 0.2788, 0.9292, 0.0106], ["O", "2i", 0.3253, 0.4517, 0.5067], ["O", "2i", 0.3349, 0.8309, 0.342], ["O", "2i", 0.4429, 0.334, 0.8639], ["O", "2i", 0.4755, 0.7593, 0.6904]], "relaxed_in": "r²SCAN+D4", "starting_structure": "a measured one from the Crystallography Open Database", "before_relaxation": {"space_group": "P-1", "cell": {"a": 7.315, "b": 7.991, "c": 8.575, "alpha": 63.75, "beta": 76.59, "gamma": 82.27}, "sites": [["Ag", "2i", 0.3167, 0.1786, 0.1575], ["Pd", "1a", 0, 0, 0], ["Pd", "1b", 0, 0, 0.5], ["I", "2i", 0.2465, 0.644, 0.768], ["I", "2i", 0.2798, 0.2091, 0.603], ["I", "2i", 0.3058, 0.7156, 0.2144], ["O", "2i", 0.0791, 0.2238, 0.7721], ["O", "2i", 0.0894, 0.8586, 0.731], ["O", "2i", 0.1405, 0.2263, 0.4422], ["O", "2i", 0.2136, 0.5601, 0.0035], ["O", "2i", 0.2738, 0.9311, 0.0134], ["O", "2i", 0.3214, 0.4513, 0.5092], ["O", "2i", 0.325, 0.8335, 0.3455], ["O", "2i", 0.4461, 0.3266, 0.8576], ["O", "2i", 0.4625, 0.7641, 0.6871]]}}, "values": {"volume_Å3_per_atom": 15.27, "density_g_per_cm3": 5.74, "formation_energy_eV_per_atom": -0.342, "band_gap_eV": 1.85, "least_direct_gap_eV": 1.92, "magnetic_order": "none"}, "measured": ["Measured at 173 K: a = 7.315 Å, b = 7.991 Å, c = 8.575 Å, α = 63.75°, β = 76.59° and γ = 82.27° (Sun et al., Inorganic Chemistry, 2010; COD 4316839). The relaxed volume is 2.2% smaller. In the measured cell, the relaxed fractional coordinates put every atom within 0.12 Å of its measured place."], "notes_on_the_results": {"notes": ["Relaxed AgPd(IO₃)₃: space group P-1, 28 atoms in the primitive cell, 15.27 Å³ per atom, 5.74 g/cm³", "Neighbours: Ag has 7 O at 2.32 to 2.84 Å and 1 Pd at 3.03 Å [1 more O at 3.19 Å]. Pd1 has 4 O (2 at 1.99 and 2 at 2.03 Å) [PdO₄ square]. Pd2 has 4 O (2 at 2.00 and 2 at 2.01 Å) and 2 Ag at 3.03 Å [PdO₄ square]. I1 and I2 have 3 O at 1.78 to 1.90 Å [IO₃ trigonal pyramid]. I3 has 4 O (2 at 1.82, 1 at 1.87 and 1 at 2.43 Å) [IO₃ trigonal pyramid]. O1 has 1 I at 1.86 Å and 1 Pd at 1.99 Å (I–O–Pd 120°). O2, O3 and O5 have 1 I at 1.86 to 1.90 Å, 1 Pd at 2.00 to 2.03 Å (I–O–Pd 111 to 120°) and 1 Ag at 2.66 to 2.84 Å. O4 has 1 I at 1.79 Å and 1 Ag at 2.84 Å (I–O–Ag 108°). O6 has 2 I at 1.78 and 2.43 Å (132° apart). O7, O8 and O9 have 1 I at 1.82 Å and 1 Ag at 2.32 to 2.51 Å (I–O–Ag 110 to 135°).", "The strongest bonds, judged by their lengths, form a three-dimensional network, which would be layers without the I–O bonds of 2.43 Å or more.", "Formation energy: −0.342 eV per atom, from fcc Ag (space group Fm-3m), fcc Pd (space group Fm-3m, ferromagnetic in r²SCAN+D4, unlike the real metal; the moments lower it by about 10 meV per atom), solid I₂ (space group Cmce) and O₂ molecules.", "Magnetism: no moments survive from a start with parallel spins.", "Band gap (r²SCAN+D4): 1.85 eV, indirect, from the zone-boundary point k = (0, 0.5, 0) to the zone-boundary point k = (0.5, 0, 0). The least direct gap is 1.92 eV, at the zone-boundary point k = (0.5, 0, 0.5). Here k is in the reciprocal axes of the conventional cell."]}, "run_times": {"this_calculation": ["The learned potential PET-MAD, first guess at the structure, which DFT may not use (28 atoms): 18 s on 4 vCPUs (Intel Xeon).", "r²SCAN+D4 single point, 2 runs (28 atoms): 11 s (3×3×3 k-mesh, spin-polarised) and 15 s (100 k-points) on 16 vCPUs (AMD EPYC).", "r²SCAN+D4 relaxation (28 atoms, 3×3×3 k-mesh, 11 steps): 24 s on 16 vCPUs (AMD EPYC).", "r²SCAN+D4 single point with band energies, 3 runs (28 atoms, 36 k-points): from 11 s (bands at 15 k-points) to 20 s (bands at 118 k-points) on 16 vCPUs (AMD EPYC), summing to 47 s.", "Together these used 27 vCPU-minutes."]}}